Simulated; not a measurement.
{"formula": "Co2InGa", "space_group": "P4/mmm", "property": "plasma frequency and Fermi velocity", "method": {"name": "r²SCAN", "program": "The DFT code and BoltzTraP2 26.3.1", "known_error": "In our tests on 28 metals, its plasma frequencies missed the measured ones by 13% in the median and were mostly too high, most of all in the magnets Fe and FeSn, at 1.7 and 2.6 times the measured."}, "notes": ["BoltzTraP2 interpolated the bands from 2115 irreducible k-points. The sums over the Fermi surface are at 300 K, without spin–orbit coupling, averaged over magnetic domains. The plasma frequency is Drude's, unscreened. All electrons are taken to have one mean free path λ, which isn't calculated. Correlations that make electrons heavier are left out.", "These are the figures of the magnetic order that is given, and can change much with that order.", "The remaining notes are on the crystal's structure and ground state.", "r²SCAN puts the magnetic metals Cr, Fe and Co too low in energy beside many of their compounds, so one that has been made can seem unstable, most of all where that element is among its competing phases.", "r²SCAN can give a metal moments that are too large, or that the real one lacks, and can choose the wrong order."], "caution": "The crystal's structure or ground state is in some doubt; see the notes after the results.", "structure": {"cell": {"a": 2.983, "c": 6.074}, "sites": [["Co", "2g", 0, 0, 0.2788], ["In", "1c", 0.5, 0.5, 0], ["Ga", "1d", 0.5, 0.5, 0.5]], "relaxed_in": "r²SCAN", "starting_structure": "a calculated one from the Alexandria database"}, "values": {"plasma_frequency_eV": 3.21, "rms_fermi_velocity_1e5_m_per_s": 3.46, "resistivity_times_mean_free_path_1e-16_ohm_m2": 18.6, "lowest_plasma_frequency_eV": 3.01, "highest_plasma_frequency_eV": 3.31, "resistivity_times_mean_free_path_along_best_axis_1e-16_ohm_m2": 17.7, "resistivity_times_mean_free_path_along_worst_axis_1e-16_ohm_m2": 20.7}, "ground_state": {"method": "r²SCAN", "program": "dft", "energy_above_hull_meV_per_atom": 121, "magnetic_order": "antiferromagnetic"}, "notes_on_the_results": {"notes": ["The plasma frequency is 3.31 eV in the ab plane and 3.01 along c, with a root mean square of 3.21. On their own k-mesh, these sums have 0.44 states per eV and atom at the Fermi level.", "The resistivity times λ is 17.7 × 10⁻¹⁶ Ω m² in the ab plane and 20.7 along c, with a harmonic mean of 18.6.", "The remaining notes are on the crystal's structure and ground state.", "In its magnetic order, a distortion strains the crystal by up to 2.0%, which is averaged out in the structure that is given."]}, "run_times": {"this_property": ["r²SCAN single point with band energies, 9 runs (8 atoms, 2,048 k-points, spin-polarised): from 19 s (bands at 320 k-points) to 41 s (bands at 705 k-points) on 16 vCPUs, summing to 4.2 min.", "BoltzTraP2, band interpolation and Boltzmann transport, 4 runs (8 atoms, 10 bands): from 6 s (126 irreducible k-points) to 34 s (2,115 irreducible k-points) on 4 vCPUs (AMD EPYC), summing to 56 s.", "Together these used 70 vCPU-minutes."]}}